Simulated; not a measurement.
{"formula": "ScAl3", "space_group": "Pm-3m", "property": "relaxed structure and ground state", "method": {"name": "HSEsol", "program": "dft", "in_general": "The crystal is relaxed with density functional theory in a plane-wave PAW code, using HSEsol, a hybrid of PBEsol with a quarter of exact exchange at short range, with spin. DFT starts from a learned potential's guess (PET-MAD or PET-OMat) where that lies near the starting structure, and from the starting structure too where the guess goes far. A few collinear magnetic orders are tried wherever a moment survives, and the relaxation keeps the starting symmetry unless such an order lowers it. All this is at 0 K, for perfectly ordered crystals, without zero-point energy, spin–orbit coupling, a Hubbard U or long-range dispersion forces. Here r²SCAN relaxes each crystal first and searches its magnetic orders. HSEsol then relaxes it again on a coarser k-mesh, and its energy is corrected to the usual mesh by the change that r²SCAN shows between the two. In HSE06, where we tested it, that leaves an error of about 2 meV per atom in an insulator, and up to 20 in a metal. Where both functionals give a crystal no moments and a gap of over 0.15 eV, and r²SCAN shows that the coarser mesh displaces its structure, that is corrected in the same way.", "caveats": ["HSEsol keeps HSE06's screening length, which HSE06's authors chose partly by its agreement with 13 solids' measured band gaps."]}, "notes": ["HSEsol began from r²SCAN's result, and ran on a coarser k-mesh. Its energy is corrected to the usual mesh by the change that r²SCAN shows between the two, which in a metal leaves it uncertain by 5 to 20 meV per atom."], "values": {"volume_Å3_per_atom": 16.82, "density_g_per_cm3": 3.11, "formation_energy_eV_per_atom": -0.507, "band_gap_eV": 0.0, "magnetic_order": "none"}, "structure": {"cell": {"a": 4.067}, "sites": [["Sc", "1a", 0, 0, 0], ["Al", "3c", 0, 0.5, 0.5]], "relaxed_in": "HSEsol", "starting_structure": "a calculated one from the Materials Project", "before_relaxation": {"space_group": "Pm-3m", "cell": {"a": 4.088}, "sites": [["Sc", "1a", 0, 0, 0], ["Al", "3c", 0, 0.5, 0.5]]}}, "notes_on_the_results": {"notes": ["Relaxed ScAl₃: space group Pm-3m, 4 atoms in the primitive cell, 16.82 Å³ per atom, 3.11 g/cm³", "Neighbours: Sc has 12 Al at 2.88 Å [cuboctahedron]. Al has 4 Sc at 2.88 Å and 8 Al at 2.88 Å [cuboctahedron].", "Formation energy: −0.507 eV per atom, from hcp Sc (space group P6_3/mmc, ferromagnetic in the lowest state that our search found in HSEsol, unlike the real metal) and fcc Al (space group Fm-3m).", "Magnetism: no moments.", "r²SCAN had relaxed the crystal to 17.05 Å³ per atom.", "Band gap (HSEsol): none, so it is a metal."]}, "run_times": {"this_calculation": ["r²SCAN single point, 5 runs (4 atoms): from 1 s (500 k-points, spin-polarised, light settings) to 5 s (128 k-points, spin-polarised) on 4 vCPUs, summing to 13 s.", "r²SCAN relaxation, 2 runs (4 atoms, 4 steps): 2 s (9×9×9 k-mesh) and 6 s (3,456 k-points) on 4 vCPUs (AMD EPYC).", "HSEsol relaxation (4 atoms, 500 k-points, 4 steps): 46 s on 16 vCPUs (AMD EPYC).", "Together these used 14 vCPU-minutes."]}}